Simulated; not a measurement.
{"material": "amorphous B₀.₉Sc₀.₁O₁.₂₉N₀.₁₄ on 4H-SiC", "family": "amorphous insulators on GaN and silicon carbide", "design": {"channel": "4H-SiC", "host": "B", "guest": "Sc", "share": 0.1, "nitrogen": 0.1}, "what": "one cell of amorphous B₀.₉Sc₀.₁O₁.₂₉N₀.₁₄", "formula": "Sc5B49N8O69", "method": "Quenched from the melt with the learned potential PET-MAD, which also gave the vibrations, and relaxed with its cell in r²SCAN (our DFT code). The gap with vibrations is from one snapshot, so its difference from the gap at rest is noisy. A gap is at Γ. It passes over one filled level for every 20 anions, and up to as many empty ones that are spread over fewer than ten atoms. The optical permittivity is from r²SCAN in VASP.", "check_against_measurements": {"summary": "Barriers for holes were compared with 18 photoemission values from three groups, mostly of simple oxides on GaN. A change of insulator within one group's values was 0.63 eV off, against 1.03 eV for predicting no change, but among the metal oxides alone it was hardly better than predicting no change. Barriers for electrons failed the same check (1.6 eV off, no better than no change), and oxynitrides, the interface's own dipole and the other properties are unchecked.", "properties": {"barrier for holes": {"bar": "missed, with an error in a change of 0.63 eV, where 0.5 was allowed and predicting no change gives 1.03", "least_change_taken_as_resolved": "0.65 eV"}}, "failed": {"barrier for electrons": "an error in a change of 1.63 eV, against a bar of 0.50 and 1.60 for predicting no change"}}, "known_limit": "Against 12 measured cases on GaN and SiC, ten of this method's conduction edges were within about 0.8 eV, as often high as low. MgO's was about 3 eV too low, and that of an oxide of Al and Ti 1.5 eV too high. So a change in the barrier for electrons between insulators was no better than predicting none.", "caveats": ["By our own rule, a cell is partly crystallised if its cations' strongest Bragg peak is over half a perfect crystal's. Glassy ones have 0.15 to 0.4 of it, and some lie between.", "The hybrid's gaps of these glasses can miss those of real films by about 2 eV either way. Silica's is 9.9 eV against a measured 8.9 (Afanas'ev and Stesmans, 2000), and MgO's barriers on GaN are 2.3 eV for holes and 0.1 for electrons, against a measured 1.2 and 2.8 (Supardan and colleagues, 2019)."], "quench_ps": 14.7, "partly_crystallised": false, "density_g_cm3": 1.825, "optical_permittivity_zz": 2.306, "gap_ev": {"r2scan": 5.21, "hse06": 6.467, "dielectric_dependent_pbe0": 8.77, "dielectric_dependent_pbe0_with_vibrations": 8.555}, "cations": {"B": {"anions_around": 2.959, "median_bond_angstrom": 1.371}, "Sc": {"anions_around": 6.0, "median_bond_angstrom": 2.104}}, "largest_force_left_ev_angstrom": 0.153, "structure_from_learned_potential": {"lattice_angstrom": [[12.282, 0.0, 0.0], [0.0, 12.282, 0.0], [0.0, 0.0, 12.282]], "sites_fractional": [["Sc", 0.0388, 0.2248, 0.6461], ["O", 0.107, 0.7702, 0.5783], ["B", 0.6146, 0.3104, 0.5358], ["B", 0.6928, 0.6976, 0.9366], ["O", 0.902, 0.3122, 0.1324], ["O", 0.7052, 0.6972, 0.8255], ["B", 0.7682, 0.8671, 0.449], ["O", 0.3684, 0.9036, 0.4988], ["N", 0.0572, 0.4097, 0.6753], ["O", 0.1172, 0.6318, 0.4446], ["B", 0.6745, 0.2218, 0.6975], ["B", 0.3881, 0.9005, 0.253], ["B", 0.1027, 0.5244, 0.172], ["N", 0.094, 0.7518, 0.7701], ["O", 0.2799, 0.5966, 0.9417], ["O", 0.9018, 0.7895, 0.2479], ["B", 0.8151, 0.8299, 0.6349], ["B", 0.3368, 0.9469, 0.9125], ["O", 0.2347, 0.0351, 0.4343], ["O", 0.604, 0.4477, 0.9008], ["O", 0.3098, 0.2418, 0.9413], ["B", 0.369, 0.8107, 0.4344], ["B", 0.4059, 0.2913, 0.9119], ["O", 0.6684, 0.5153, 0.1737], ["Sc", 0.166, 0.948, 0.3147], ["B", 0.8956, 0.4639, 0.9276], ["B", 0.3892, 0.6088, 0.92], ["N", 0.0577, 0.7299, 0.9788], ["O", 0.7773, 0.2113, 0.6538], ["O", 0.7831, 0.8649, 0.1225], ["B", 0.5233, 0.0454, 0.2443], ["B", 0.574, 0.1896, 0.8695], ["O", 0.1225, 0.5976, 0.2528], ["O", 0.9885, 0.0885, 0.7202], ["B", 0.6996, 0.8766, 0.0506], ["O", 0.1959, 0.1802, 0.6599], ["O", 0.0069, 0.2832, 0.8094], ["O", 0.4889, 0.9414, 0.2237], ["O", 0.3314, 0.0705, 0.5906], ["B", 0.2375, 0.0761, 0.6593], ["O", 0.027, 0.4445, 0.189], ["O", 0.0482, 0.9685, 0.8939], ["O", 0.5937, 0.267, 0.6369], ["N", 0.4465, 0.557, 0.83], ["O", 0.0019, 0.9573, 0.2924], ["B", 0.4299, 0.6223, 0.1093], ["B", 0.8152, 0.7752, 0.1794], ["B", 0.9784, 0.8695, 0.2378], ["O", 0.4575, 0.6442, 0.0025], ["O", 0.4226, 0.3968, 0.9413], ["B", 0.699, 0.4967, 0.9305], ["B", 0.0595, 0.787, 0.0666], ["B", 0.6044, 0.0272, 0.9607], ["O", 0.3241, 0.5956, 0.132], ["B", 0.1588, 0.5767, 0.3561], ["B", 0.1172, 0.7068, 0.6682], ["B", 0.1518, 0.9905, 0.9213], ["O", 0.4097, 0.871, 0.8823], ["O", 0.5076, 0.62, 0.1868], ["Sc", 0.9976, 0.1358, 0.8787], ["O", 0.5469, 0.4891, 0.3216], ["Sc", 0.0398, 0.93, 0.7253], ["O", 0.768, 0.6759, 0.1715], ["O", 0.1533, 0.5312, 0.0724], ["O", 0.0815, 0.2153, 0.4757], ["B", 0.0114, 0.3904, 0.7827], ["B", 0.5147, 0.8831, 0.8435], ["O", 0.3616, 0.0564, 0.9183], ["O", 0.8957, 0.8642, 0.696], ["N", 0.5363, 0.3799, 0.4856], ["B", 0.3799, 0.6286, 0.5455], ["B", 0.4487, 0.5606, 0.7137], ["O", 0.1516, 0.8156, 0.3959], ["B", 0.8874, 0.2052, 0.1026], ["B", 0.7958, 0.2435, 0.5486], ["N", 0.706, 0.9175, 0.3826], ["O", 0.234, 0.4983, 0.3719], ["O", 0.9098, 0.1685, 0.0019], ["O", 0.1747, 0.1037, 0.9332], ["O", 0.4808, 0.2433, 0.8451], ["O", 0.8486, 0.136, 0.1805], ["B", 0.4961, 0.4652, 0.8885], ["O", 0.6602, 0.1852, 0.7998], ["B", 0.7075, 0.0227, 0.3363], ["O", 0.8295, 0.8187, 0.5203], ["B", 0.1256, 0.7401, 0.4679], ["B", 0.5341, 0.3884, 0.3657], ["N", 0.7064, 0.598, 0.9954], ["B", 0.2511, 0.5766, 0.0494], ["B", 0.4445, 0.2176, 0.3084], ["O", 0.3637, 0.2219, 0.3805], ["O", 0.2315, 0.915, 0.9347], ["B", 0.5733, 0.5384, 0.2273], ["O", 0.7099, 0.8071, 0.6666], ["O", 0.6544, 0.9773, 0.0452], ["B", 0.0798, 0.7344, 0.8736], ["B", 0.2848, 0.1353, 0.932], ["O", 0.7961, 0.0906, 0.3603], ["B", 0.9798, 0.2175, 0.4349], ["B", 0.1053, 0.5031, 0.6596], ["B", 0.7143, 0.5983, 0.113], ["O", 0.5001, 0.4761, 0.6589], ["O", 0.7153, 0.2886, 0.4872], ["N", 0.3864, 0.5192, 0.5026], ["O", 0.9224, 0.4779, 0.0333], ["B", 0.2905, 0.4605, 0.4623], ["O", 0.9511, 0.1998, 0.3312], ["O", 0.665, 0.7944, 0.9852], ["B", 0.3122, 0.9973, 0.5041], ["O", 0.9746, 0.4712, 0.8488], ["O", 0.5868, 0.1363, 0.9669], ["O", 0.3917, 0.8139, 0.3274], ["O", 0.2586, 0.3701, 0.5137], ["O", 0.5531, 0.8045, 0.7772], ["B", 0.6582, 0.7729, 0.757], ["O", 0.3477, 0.7132, 0.4831], ["O", 0.9043, 0.2389, 0.5204], ["O", 0.4048, 0.6448, 0.6545], ["B", 0.8627, 0.1426, 0.2901], ["O", 0.4512, 0.1298, 0.2385], ["O", 0.2917, 0.9352, 0.2157], ["B", 0.4735, 0.4557, 0.5509], ["O", 0.5759, 0.9727, 0.8671], ["Sc", 0.2521, 0.2128, 0.49], ["O", 0.1936, 0.9873, 0.7032], ["O", 0.0609, 0.8451, 0.1524], ["B", 0.9513, 0.4084, 0.1163], ["O", 0.6271, 0.0689, 0.2758], ["O", 0.5206, 0.3009, 0.2992], ["O", 0.1513, 0.5963, 0.6567], ["O", 0.7908, 0.4469, 0.8938]]}, "structure_after_r2scan": {"lattice_angstrom": [[12.65, -0.31, -0.097], [-0.31, 11.647, -0.539], [-0.097, -0.539, 12.202]], "sites_fractional": [["Sc", 0.0037, 0.1907, 0.6413], ["O", 0.1045, 0.7318, 0.5897], ["B", 0.6379, 0.3455, 0.5439], ["B", 0.7107, 0.7332, 0.9344], ["O", 0.9871, 0.2243, 0.0405], ["O", 0.7276, 0.726, 0.8229], ["B", 0.7495, 0.9109, 0.4495], ["O", 0.3625, 0.9006, 0.5187], ["N", 0.0609, 0.3704, 0.6672], ["O", 0.1193, 0.5923, 0.4396], ["B", 0.698, 0.2517, 0.6984], ["B", 0.366, 0.8982, 0.2734], ["B", 0.1261, 0.4951, 0.1469], ["N", 0.0847, 0.7073, 0.7751], ["O", 0.3023, 0.6283, 0.9545], ["O", 0.869, 0.8023, 0.249], ["B", 0.8127, 0.824, 0.615], ["B", 0.3528, 0.9414, 0.9096], ["O", 0.2394, 0.0264, 0.4389], ["O", 0.6225, 0.469, 0.8845], ["O", 0.3297, 0.2517, 0.918], ["B", 0.3571, 0.8, 0.4486], ["B", 0.4264, 0.3014, 0.8934], ["O", 0.6559, 0.5287, 0.1435], ["Sc", 0.1576, 0.9178, 0.3234], ["B", 0.9074, 0.4496, 0.9184], ["B", 0.4105, 0.6318, 0.9439], ["N", 0.0104, 0.7004, 0.9739], ["O", 0.7916, 0.2276, 0.6446], ["O", 0.7612, 0.9151, 0.1499], ["B", 0.4879, 0.0747, 0.3034], ["B", 0.595, 0.2156, 0.862], ["O", 0.1325, 0.5515, 0.2483], ["O", 0.9798, 0.0442, 0.7157], ["B", 0.6919, 0.9225, 0.0641], ["O", 0.1628, 0.1621, 0.6571], ["O", 0.9885, 0.2618, 0.804], ["O", 0.4602, 0.9633, 0.2699], ["O", 0.3181, 0.083, 0.606], ["B", 0.2195, 0.0655, 0.6627], ["O", 0.0793, 0.3862, 0.1311], ["O", 0.0684, 0.9489, 0.8856], ["O", 0.6255, 0.3117, 0.648], ["N", 0.4681, 0.593, 0.847], ["O", 0.0041, 0.9539, 0.3036], ["B", 0.4329, 0.6075, 0.1363], ["B", 0.7767, 0.8139, 0.1934], ["B", 0.9628, 0.8633, 0.2445], ["O", 0.4744, 0.6423, 0.0401], ["O", 0.4464, 0.4143, 0.9282], ["B", 0.7166, 0.5224, 0.9218], ["B", 0.0251, 0.756, 0.069], ["B", 0.6071, 0.0644, 0.9687], ["O", 0.326, 0.5911, 0.1429], ["B", 0.1677, 0.5352, 0.3524], ["B", 0.1175, 0.6566, 0.6725], ["B", 0.1713, 0.9793, 0.9052], ["O", 0.4295, 0.8658, 0.8871], ["O", 0.4924, 0.5814, 0.2231], ["Sc", 0.9947, 0.1079, 0.8717], ["O", 0.6125, 0.4854, 0.3248], ["Sc", 0.044, 0.8807, 0.7146], ["O", 0.7043, 0.7234, 0.1808], ["O", 0.1622, 0.546, 0.0556], ["O", 0.0668, 0.1859, 0.4567], ["B", 0.0147, 0.3723, 0.7719], ["B", 0.5294, 0.8924, 0.8474], ["O", 0.3776, 0.0586, 0.9203], ["O", 0.9014, 0.8146, 0.6691], ["N", 0.5558, 0.4034, 0.4959], ["B", 0.369, 0.6216, 0.5627], ["B", 0.4563, 0.5906, 0.7298], ["O", 0.1368, 0.7926, 0.4132], ["B", 0.894, 0.152, 0.0518], ["B", 0.8027, 0.2577, 0.5382], ["N", 0.6863, 0.9652, 0.3926], ["O", 0.2449, 0.4628, 0.3687], ["O", 0.8731, 0.0739, 0.9664], ["O", 0.1959, 0.1001, 0.9153], ["O", 0.4984, 0.2459, 0.8279], ["O", 0.8372, 0.1634, 0.1454], ["B", 0.5185, 0.4918, 0.8852], ["O", 0.6825, 0.2122, 0.7973], ["B", 0.6824, 0.0659, 0.3375], ["O", 0.8156, 0.8565, 0.5053], ["B", 0.1213, 0.706, 0.4767], ["B", 0.5481, 0.4122, 0.3766], ["N", 0.7198, 0.6325, 0.9916], ["B", 0.2627, 0.592, 0.0507], ["B", 0.4084, 0.2651, 0.3591], ["O", 0.332, 0.3026, 0.4309], ["O", 0.2491, 0.9036, 0.9178], ["B", 0.5876, 0.5319, 0.2295], ["O", 0.7108, 0.8085, 0.6514], ["O", 0.6372, 0.0197, 0.0631], ["B", 0.0504, 0.6953, 0.873], ["B", 0.3018, 0.1379, 0.9186], ["O", 0.7748, 0.129, 0.3209], ["B", 0.9717, 0.2071, 0.4135], ["B", 0.141, 0.4391, 0.6219], ["B", 0.6932, 0.6295, 0.1053], ["O", 0.5129, 0.508, 0.6699], ["O", 0.7293, 0.3156, 0.4872], ["N", 0.3811, 0.5015, 0.523], ["O", 0.9298, 0.4121, 0.0181], ["B", 0.2941, 0.4257, 0.464], ["O", 0.9465, 0.2094, 0.3058], ["O", 0.6789, 0.8365, 0.9816], ["B", 0.31, 0.9973, 0.5172], ["O", 0.9827, 0.4642, 0.8402], ["O", 0.6075, 0.1806, 0.966], ["O", 0.3665, 0.8052, 0.3387], ["O", 0.2098, 0.3842, 0.5451], ["O", 0.5715, 0.8148, 0.7742], ["B", 0.6725, 0.7855, 0.7507], ["O", 0.3388, 0.6965, 0.4897], ["O", 0.8988, 0.2259, 0.499], ["O", 0.3971, 0.66, 0.6703], ["B", 0.8507, 0.1672, 0.256], ["O", 0.4089, 0.1489, 0.3347], ["O", 0.2763, 0.917, 0.2198], ["B", 0.4803, 0.4665, 0.5645], ["O", 0.5808, 0.997, 0.8736], ["Sc", 0.2173, 0.2029, 0.5079], ["O", 0.1887, 0.9649, 0.6951], ["O", 0.0367, 0.811, 0.165], ["B", 0.9999, 0.3428, 0.0622], ["O", 0.5901, 0.1161, 0.3119], ["O", 0.4765, 0.3414, 0.3145], ["O", 0.164, 0.5552, 0.6503], ["O", 0.8053, 0.4699, 0.8923]]}, "run_times": ["r²SCAN and HSE06 on the channel's crystal in our DFT code (8 atoms): 8 s on 16 vCPUs (Intel Xeon).", "melt, quench and vibrations of the glass with PET-MAD, 6 runs (131 atoms): 1,774 to 3,692 s each on 4 vCPUs (AMD EPYC, Intel Xeon).", "r²SCAN relaxation of the glass in our DFT code, 6 runs (131 atoms): 337 to 833 s each on 16 vCPUs (AMD EPYC, Intel Xeon).", "levels of the glass in our DFT code, once with HSE06 and twice with dielectric-dependent PBE0, 6 runs (131 atoms): 321 to 393 s each on 16 vCPUs (AMD EPYC, Intel Xeon).", "melt and quench of the insulator on the channel with PET-MAD, 10 runs (301 atoms): 750 to 4,580 s each on 16 vCPUs (AMD EPYC, Intel Xeon).", "r²SCAN relaxation of the stack in our DFT code, 10 runs (397 atoms): 184 to 503 s each on 16 vCPUs (AMD EPYC, Intel Xeon)."]}